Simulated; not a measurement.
{"formula": "K3GaS3", "space_group": "P2_1/c", "property": "spin–orbit splittings at the band edges", "method": {"name": "r²SCAN with spin–orbit coupling", "program": "dft", "known_error": "In our tests on 11 semiconductors with no atom heavier than tellurium, r²SCAN's split-off energies were typically 5% under the measured ones (in Carrier and Wei, arXiv:cond-mat/0403409), while its gaps are usually too narrow, and its spin splittings have had only one test against measurement (Sakano et al., arXiv:1205.3005)."}, "notes": ["The bands, and so the gap, were made self-consistent with spin–orbit coupling, with no atom moved.", "The crystal has an inversion, which with time reversal keeps every level twofold, so no band's spins are split.", "Coordinates of k are in the reciprocal axes of the conventional cell.", "The remaining notes are on the crystal's structure and ground state.", "The gap in r²SCAN+rVV10 is typically 20 to 30% too narrow, by our tests."], "values": {"r²SCAN_gap_without_the_coupling_eV": 3.49, "r²SCAN_gap_with_the_coupling_eV": 3.49, "valence_top_at": "near k = (0.42, 0, −0.67)", "conduction_bottom_at": "Γ", "valence_spin_splitting_meV": 0, "valence_spin_splitting_coefficient_α_eV_Å": 0, "conduction_spin_splitting_meV": 0, "conduction_spin_splitting_coefficient_α_eV_Å": 0}, "structure": {"cell": {"a": 7.695, "b": 12.374, "c": 10.015, "beta": 127.35}, "sites": [["K", "4e", 0.1224, 0.1234, 0.4752], ["K", "4e", 0.1586, 0.093, 0.8909], ["K", "4e", 0.3625, 0.6864, 0.5746], ["Ga", "4e", 0.4359, 0.0618, 0.3357], ["S", "4e", 0.1535, 0.1786, 0.1894], ["S", "4e", 0.3448, 0.6075, 0.8767], ["S", "4e", 0.3725, 0.5504, 0.2652]], "relaxed_in": "r²SCAN+rVV10", "starting_structure": "a calculated one from the Materials Project"}, "ground_state": {"method": "r²SCAN+rVV10", "program": "dft", "energy_above_hull_meV_per_atom": 0, "magnetic_order": "none"}, "notes_on_the_results": {"notes": ["Without the coupling, neither edge is a threefold level that lies clear of the other bands, so no split-off energy is given."]}, "run_times": {"this_property": ["r²SCAN single point (28 atoms, 12 k-points): 22 s on 4 vCPUs (AMD EPYC).", "r²SCAN single point (28 atoms, 63 k-points): 36 s on 16 vCPUs (Intel Xeon).", "r²SCAN single point with band energies, 3 runs (28 atoms, 12 k-points): from 10 s (bands at 17 k-points) to 25 s (bands at 63 k-points) on 16 vCPUs (AMD EPYC), summing to 50 s.", "r²SCAN+SOC single point with band energies (28 atoms, 12 k-points, with a search for the band edges over many further k-points): 46 s on 16 vCPUs (AMD EPYC).", "Together these used 37 vCPU-minutes."]}}